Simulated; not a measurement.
{"formula": "LaCu3Al2", "space_group": "Cmmm", "property": "electric field gradients and quadrupole couplings", "method": {"name": "r²SCAN", "program": "dft", "known_error": "In our tests on 74 crystals, 83 quadrupole couplings of various elements lay typically 10% from the measured ones, and within 25% four times in five, though small ones can be far off."}, "notes": ["The gradients are for atoms at rest. Vzz is the tensor's principal value of largest size. A coupling is the size of eQVzz/h, for the isotope's tabulated quadrupole moment Q (Stone, IAEA, INDC(NDS)-0833, 2021). A site's number counts its element's sites in the structure's order."], "caution": "Some of these results are doubtful; see the notes after them.", "structure": {"cell": {"a": 5.366, "b": 9.006, "c": 4.184}, "sites": [["La", "2a", 0, 0, 0], ["Cu", "2c", 0.5, 0, 0.5], ["Cu", "4i", 0, 0.3376, 0], ["Al", "4f", 0.25, 0.25, 0.5]], "relaxed_in": "r²SCAN", "starting_structure": "a calculated one from the Materials Project"}, "values": {"sites": {"La": {"Vzz_1e21_V_per_m2": 1.86, "asymmetry": 0.6, "isotope": "139La", "quadrupole_coupling_size_MHz": 9.28, "highest_NQR_line_MHz": 1.91}, "Cu1": {"Vzz_1e21_V_per_m2": -3.05, "asymmetry": 0.2, "Vzz_axis": "along c", "isotope": "63Cu", "quadrupole_coupling_size_MHz": 16.2, "highest_NQR_line_MHz": 8.18}, "Cu2": {"Vzz_1e21_V_per_m2": -2.95, "asymmetry": 0.62, "Vzz_axis": "along c", "isotope": "63Cu", "quadrupole_coupling_size_MHz": 15.7, "highest_NQR_line_MHz": 8.32}, "Al": {"Vzz_1e21_V_per_m2": 0.48, "asymmetry": 0.63, "isotope": "27Al", "quadrupole_coupling_size_MHz": 1.69, "highest_NQR_line_MHz": 0.475}}}, "ground_state": {"method": "r²SCAN", "program": "dft", "energy_above_hull_meV_per_atom": 0, "magnetic_order": "none"}, "notes_on_the_results": {"notes": ["By Löwdin's projections, Cu1's d orbitals hold 9.72 electrons, and dxy + dx²−y² − (dxz + dyz)/2 − dz² is −0.03, with z along the axis of Vzz; Cu2's d orbitals hold 9.72 electrons, and dxy + dx²−y² − (dxz + dyz)/2 − dz² is +0.02, with z along the axis of Vzz. These counts move charge from anions to cations, so they compare only between sites with like neighbours, and to about 0.03 electron. A positive imbalance makes Vzz more positive, but uneven p orbitals, which aren't counted, often outweigh it.", "At La and Al, a coarser mesh of k-points may change the gradient by up to a quarter, or by 0.04 × 10²¹ V/m² where it is small."]}, "run_times": {"this_property": ["r²SCAN single point with electric field gradients (6 atoms, 3,780 k-points): 20 s on 16 vCPUs (AMD EPYC).", "r²SCAN single point with electric field gradients (6 atoms, 1,872 k-points): 38 s on 4 vCPUs (AMD EPYC).", "r²SCAN single point (6 atoms, 864 k-points): 26 s on 4 vCPUs (AMD EPYC).", "Together these used 9.6 vCPU-minutes."]}}